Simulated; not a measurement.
{"formula": "MoNiPt", "space_group": "Imm2", "property": "Bader charges", "method": {"name": "r²SCAN, with Bader's analysis of the density", "program": "our DFT code", "known_error": "In our tests on over 100 crystals, our DFT code's and VASP's mean charges of an element differed by 0.01 e in the median, and by about 0.3 e at most, in perchlorates, where our DFT code's match a calculation with all the electrons."}, "notes": ["A Bader charge is not an oxidation state: in a salt it's usually smaller, and in an alloy it also counts how the atoms share the space.", "Our own script averages the atoms' charges, and gives any maximum of the density on a bond between two like atoms of a non-metal or metalloid to those atoms.", "Electrons between the atoms, as in an electride, count as an atom's unless the density has a maximum there.", "The values leave out spin–orbit coupling."], "values": {"mean_charges_e": {"Mo": 0.9, "Ni": -0.08, "Pt": -0.82}, "mean_basin_volumes_Å3": {"Mo": 12.9, "Ni": 11.1, "Pt": 17.0}}, "structure": {"cell": {"a": 2.709, "b": 3.772, "c": 8.024}, "sites": [["Mo", "2a", 0, 0, 0], ["Ni", "2a", 0, 0, 0.3421], ["Pt", "2a", 0, 0, 0.6735]], "relaxed_in": "r²SCAN", "starting_structure": "a calculated one from the Alexandria database"}, "ground_state": {"method": "r²SCAN", "program": "our DFT code", "energy_above_hull_meV_per_atom": 10, "magnetic_order": "none"}, "run_times": {"this_property": ["Our DFT code, r²SCAN single point with Bader charges (3 atoms, 5,488 k-points): 25 s on 4 vCPUs (AMD EPYC)."]}}